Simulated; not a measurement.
{"formula": "Y4Si3", "space_group": "I-43d", "property": "surface energy and work function", "of": {"face": "(2 1 1)", "terminations": ["half a plane of Y, with Y at 0.47 Å and Si at 0.92 Å beneath it as cut", "half a plane of Y, with Y at 0.38 Å and Si at 1.32 Å beneath it as cut"]}, "method": {"name": "r²SCAN on a slab", "program": "dft", "known_error": "In our r²SCAN tests, work functions were 0.2 eV too low on average and up to 0.7 (37 faces of 16 crystals), and five elements' mean surface energies within 21% of measurement; compounds' are untested."}, "notes": ["The surface stress is rough: in our test on one face of a metal, it went from 0.8 to 1.9 N/m with the mesh and the thickness.", "The cut leaves half of one plane on each side, and a face that ends in a whole plane can have very different values.", "The cut breaks 21.1 Y–Si (2.88 to 3.22 Å) and 9.5 Y–Y (3.44 Å) bonds per nm², for the two new faces together.", "The slab's two sides differ, so its energy and stress are their means, and any pair of numbers is in the order of the terminations.", "The slab is bare and stoichiometric. A learned potential (PET-OMat) chose its cut and starting positions, from which r²SCAN relaxed it, with its middle held. A reconstruction may have been missed, and no other thickness was tried."], "values": {"mean_surface_energy_J_per_m2": 1.38, "work_function_eV": [2.92, 2.63], "mean_tensile_surface_stress_averaged_over_directions_N_per_m": 0.6, "outer_atoms_move_out_from_slab_middle_A": [{"Y": -0.27}, {"Y": -0.31}]}, "structure": {"cell": {"a": 8.795}, "sites": [["Y", "16c", 0.0658, 0.0658, 0.0658], ["Si", "12a", 0.375, 0, 0.25]], "relaxed_in": "r²SCAN", "starting_structure": "a calculated one, made by putting other elements into a structure from the Materials Project or the Crystallography Open Database and relaxing it with the learned potential PET-OMat", "slab": {"atoms": 84, "thickness_A": 10.8, "surface_cell": {"a": 12.44, "b": 15.23, "gamma": 90.0}}}, "ground_state": {"method": "r²SCAN", "program": "dft", "energy_above_hull_meV_per_atom": 6, "magnetic_order": "none"}, "notes_on_the_results": {"notes": ["Another cut of this face gives 1.34 J/m², as the mean of its two sides."]}, "run_times": {"this_property": ["The learned potential PET-OMat, first guess at the structure, which DFT may not use (14 atoms): 10 s on 4 vCPUs (AMD EPYC).", "The learned potential PET-OMat, screening and relaxations of candidate slabs, 3 runs (at most 112 atoms): from 55 s to 2.4 min (both of those: 1 face) on 16 vCPUs, summing to 5.6 min.", "r²SCAN relaxation in a fixed cell, 5 runs (cell with vacuum): from 46 s (28 atoms, 25 k-points, 4 steps) to 2.7 min (84 atoms, 9 k-points, 5 steps) on 16 vCPUs (AMD EPYC), summing to 7.3 min.", "r²SCAN single point, 8 runs: from 32 s (14 atoms, 704 k-points) to 2.2 min (84 atoms, 20 k-points, cell with vacuum) on 16 vCPUs (AMD EPYC), summing to 12 min.", "r²SCAN single point, 2 runs: 57 s (14 atoms, 760 k-points) and 1.8 min (42 atoms, 49 k-points, cell with vacuum) on 16 vCPUs.", "r²SCAN single point (14 atoms, 735 k-points): 2.4 min on 4 vCPUs (Intel Xeon 6975P-C).", "r²SCAN single point (42 atoms, 49 k-points, cell with vacuum): 6 s on one H100 GPU.", "r²SCAN relaxation in a fixed cell (42 atoms, 25 k-points, cell with vacuum, 4 steps): 5 s on one H100 GPU.", "r²SCAN relaxation in a fixed cell (42 atoms, 25 k-points, cell with vacuum, 5 steps): 73 s on 16 vCPUs (AMD EPYC).", "r²SCAN single point with band energies (42 atoms, 49 k-points, bands at 16 k-points, cell with vacuum): 65 s on 16 vCPUs (AMD EPYC).", "Together these used 8.0 vCPU-hours and 11 s of an H100.", "These runs were for 7 cuts of its faces together."]}}